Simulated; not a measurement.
{"formula": "Sr2NiPt4Sb3", "space_group": "P-4m2", "property": "electric field gradients and quadrupole couplings", "method": {"name": "r²SCAN", "program": "our DFT code", "known_error": "These runs use our DFT code's usual PAW data, as the ground state did."}, "notes": ["The gradients are for atoms at rest. Vzz is the tensor's principal value of largest size. A coupling is the size of eQVzz/h, for the isotope's tabulated quadrupole moment Q (Stone, IAEA, INDC(NDS)-0833, 2021). A site's number counts its element's sites in the structure's order.", "Spin–orbit coupling is left out, which can move the gradients at and beside Pt and Sb. In our tests it moved some heavy elements' by next to nothing, and Bi's in Bi₂Se₃ by over half.", "The remaining notes are on the crystal's structure and ground state.", "r²SCAN can give a metal moments that are too large, or that the real one lacks, and can choose the wrong order."], "caution": "Some of these results are doubtful; see the notes after them.", "values": {"sites": {"Sr": {"Vzz_1e21_V_per_m2": 0.62, "asymmetry": 0.48, "isotope": "87Sr", "quadrupole_coupling_size_MHz": 4.61, "highest_NQR_line_MHz": 0.754}, "Ni": {"Vzz_1e21_V_per_m2": 1.04, "asymmetry": 0.57, "isotope": "61Ni", "quadrupole_coupling_size_MHz": 4.06, "highest_NQR_line_MHz": 2.14}, "Pt1": {"Vzz_1e21_V_per_m2": 2.16, "asymmetry": 0.21, "Vzz_axis": "along c"}, "Pt2": {"Vzz_1e21_V_per_m2": 2.15, "asymmetry": 0.1, "Vzz_axis": "along c"}, "Pt3": {"Vzz_1e21_V_per_m2": 18.5, "asymmetry": 0.66, "Vzz_axis": "at right angles to c"}, "Sb1": {"Vzz_1e21_V_per_m2": -2.31, "asymmetry": 0.15, "isotope": "121Sb", "quadrupole_coupling_size_MHz": 30.3, "highest_NQR_line_MHz": 9.04}, "Sb2": {"Vzz_1e21_V_per_m2": 1.29, "asymmetry": 0.67, "isotope": "121Sb", "quadrupole_coupling_size_MHz": 16.9, "highest_NQR_line_MHz": 4.73}}}, "structure": {"cell": {"a": 4.593, "c": 10.422}, "sites": [["Sr", "2g", 0, 0.5, 0.245], ["Ni", "1a", 0, 0, 0], ["Pt", "1c", 0.5, 0.5, 0.5], ["Pt", "1d", 0, 0, 0.5], ["Pt", "2g", 0, 0.5, 0.883], ["Sb", "1b", 0.5, 0.5, 0], ["Sb", "2g", 0, 0.5, 0.6321]], "relaxed_in": "r²SCAN", "starting_structure": "a calculated one from the Alexandria database"}, "ground_state": {"method": "r²SCAN", "program": "our DFT code", "energy_above_hull_meV_per_atom": 37, "magnetic_order": "ferromagnetic", "kind_of_order_is_decided_in_this_method": false}, "notes_on_the_results": {"notes": ["At Pt1, a coarser mesh of k-points changes the gradient by 15%.", "At Pt2, a coarser mesh of k-points changes the gradient by 10%.", "By Löwdin's projections in our DFT code, Pt1's d orbitals hold 9.14 electrons, and dxy + dx²−y² − (dxz + dyz)/2 − dz² is +0.01, with z along the axis of Vzz; Pt2's d orbitals hold 9.15 electrons, and dxy + dx²−y² − (dxz + dyz)/2 − dz² is +0.03, with z along the axis of Vzz; Pt3's d orbitals hold 9.13 electrons, and dxy + dx²−y² − (dxz + dyz)/2 − dz² is −0.09, with z along the axis of Vzz. These counts move charge from anions to cations, so they compare only between sites with like neighbours, and to about 0.03 electron. A positive imbalance makes Vzz more positive, but uneven p orbitals, which aren't counted, often outweigh it.", "The gradient at Pt1, Pt2 and Pt3 is what is left of large parts that cancel.", "The gradient at Ni is less sure than the known error says. In our repeats of gradients over 0.3 × 10²¹ V/m² that passed our other checks, our DFT code's and VASP's sizes differed by over a quarter at 17 of 48 sites of Ni, against 4% of the sites of most other elements.", "At Sr, Ni, Sb1 and Sb2, a coarser mesh of k-points may change the gradient by up to a quarter, or by 0.04 × 10²¹ V/m² where it is small.", "We haven't compared a gradient at Pt1, Pt2 and Pt3 with measurement, so the known error doesn't cover it.", "The gradients are those of the magnetic state, whose order, uneven filling of the orbitals or slight distortion can give a site a gradient or an asymmetry that the structure's symmetry forbids. Where it makes a site's atoms differ, the largest is given. Vzz runs from −13.0 to +18.5 at Pt3, from −0.56 to +0.62 at Sr and from −0.89 to +1.29 at Sb2. An NQR line leaves out the hyperfine field of that order, which would split it.", "The remaining notes are on the crystal's structure and ground state.", "The magnetic order is undecided, since the lowest states are too close to rank with confidence.", "A distortion to a lower symmetry shifts atoms by up to 0.04 Å, which is averaged out in the structure that is given."]}, "run_times": {"this_property": ["Our DFT code, r²SCAN single point with electric field gradients (20 atoms, 432 k-points, spin-polarised): 11 min on 16 vCPUs (Intel Xeon).", "Our DFT code, r²SCAN single point with electric field gradients on a coarser k-mesh as a check (20 atoms, 216 k-points, spin-polarised): 4.3 min on 16 vCPUs (Intel Xeon).", "Our DFT code, r²SCAN single point (20 atoms, 256 k-points, spin-polarised): 7.2 min on 16 vCPUs (AMD EPYC).", "Together these used 6.1 vCPU-hours."]}}